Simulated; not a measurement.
{"formula": "KLa4Te5", "space_group": "Immm", "property": "electric field gradients and quadrupole couplings", "method": {"name": "r²SCAN+rVV10", "program": "dft", "known_error": "In our tests on 74 crystals, 83 quadrupole couplings of various elements lay typically 10% from the measured ones, and within 25% four times in five, though small ones can be far off."}, "notes": ["The gradients are for atoms at rest. Vzz is the tensor's principal value of largest size. A coupling is the size of eQVzz/h, for the isotope's tabulated quadrupole moment Q (Stone, IAEA, INDC(NDS)-0833, 2021). A site's number counts its element's sites in the structure's order.", "Spin–orbit coupling is left out, which can move the gradients at and beside Te. In our tests it moved some heavy elements' by next to nothing, and Bi's in Bi₂Se₃ by over half."], "caution": "Some of these results are doubtful; see the notes after them.", "values": {"sites": {"K": {"Vzz_1e21_V_per_m2": -1.12, "asymmetry": 0.33, "isotope": "39K", "quadrupole_coupling_size_MHz": 1.64, "highest_NQR_line_MHz": 0.833}, "La1": {"Vzz_1e21_V_per_m2": 2.69, "asymmetry": 0.02, "Vzz_axis": "along b (towards a neighbouring Te)", "isotope": "139La", "quadrupole_coupling_size_MHz": 13.4, "highest_NQR_line_MHz": 2.87}, "La2": {"Vzz_1e21_V_per_m2": 0.43, "asymmetry": 0.72, "Vzz_axis": "along b (towards a neighbouring Te)", "isotope": "139La", "quadrupole_coupling_size_MHz": 2.13, "highest_NQR_line_MHz": 0.431}, "Te1": {"Vzz_1e21_V_per_m2": -9.35, "asymmetry": 0.08}, "Te2": {"Vzz_1e21_V_per_m2": 2.47, "asymmetry": 0.2}, "Te3": {"Vzz_1e21_V_per_m2": 1.91, "asymmetry": 0.1}}}, "structure": {"cell": {"a": 4.588, "b": 6.514, "c": 23.286}, "sites": [["K", "2a", 0, 0, 0], ["La", "4i", 0, 0, 0.2044], ["La", "4i", 0, 0, 0.3997], ["Te", "2d", 0.5, 0, 0.5], ["Te", "4j", 0.5, 0, 0.106], ["Te", "4j", 0.5, 0, 0.3021]], "relaxed_in": "r²SCAN+rVV10", "starting_structure": "a calculated one from the Alexandria database"}, "ground_state": {"method": "r²SCAN+rVV10", "program": "dft", "energy_above_hull_meV_per_atom": 16, "magnetic_order": "none"}, "notes_on_the_results": {"notes": ["At La2, a coarser mesh of k-points changes the gradient by 12%.", "At K, Te1, Te2 and Te3, a coarser mesh of k-points may change the gradient by up to a quarter, or by 0.04 × 10²¹ V/m² where it is small."]}, "run_times": {"this_property": ["r²SCAN+rVV10 single point with electric field gradients, 2 runs (10 atoms): 33 s (560 k-points) and 54 s (1,280 k-points) on 16 vCPUs (Intel Xeon)."]}}